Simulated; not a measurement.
{"formula": "MnRu5Ga6", "space_group": "Immm", "property": "electric field gradients and quadrupole couplings", "method": {"name": "r²SCAN", "program": "dft", "known_error": "In our tests on 74 crystals, none a known magnet or with a U, 83 quadrupole couplings lay typically 10% from the measured ones, but small ones can be far off, and in four salts with nearly degenerate d orbitals Fe's Mössbauer splittings were mostly 1.6 to 3 times too large."}, "notes": ["The gradients are for atoms at rest. Vzz is the tensor's principal value of largest size. A coupling is the size of eQVzz/h, for the isotope's tabulated quadrupole moment Q (Stone, IAEA, INDC(NDS)-0833, 2021). A site's number counts its element's sites in the structure's order.", "The gradients are those of the magnetic state, whose order, uneven filling of the orbitals or slight distortion can give a site a gradient or an asymmetry that the structure's symmetry forbids. Where it makes a site's atoms differ, the largest is given. An NQR line leaves out the hyperfine field of that order, which would split it.", "The remaining notes are on the crystal's structure and ground state.", "r²SCAN can give a metal moments that are too large, or that the real one lacks, and can choose the wrong order."], "caution": "Some of these results are doubtful; see the notes after them.", "values": {"sites": {"Mn": {"Vzz_1e21_V_per_m2": 2.74, "asymmetry": 0.88, "isotope": "55Mn", "quadrupole_coupling_size_MHz": 21.9, "highest_NQR_line_MHz": 5.9}, "Ru1": {"Vzz_1e21_V_per_m2": 4.39, "asymmetry": 0.53, "isotope": "101Ru", "quadrupole_coupling_size_MHz": 48.8, "highest_NQR_line_MHz": 14.0}, "Ru2": {"Vzz_1e21_V_per_m2": -0.71, "asymmetry": 0.97, "isotope": "101Ru", "quadrupole_coupling_size_MHz": 7.87, "highest_NQR_line_MHz": 2.09}, "Ru3": {"Vzz_1e21_V_per_m2": 0.64, "asymmetry": 0.77, "isotope": "101Ru", "quadrupole_coupling_size_MHz": 7.08, "highest_NQR_line_MHz": 1.95}, "Ga1": {"Vzz_1e21_V_per_m2": 3.14, "asymmetry": 0.06, "Vzz_axis": "along a", "isotope": "69Ga", "quadrupole_coupling_size_MHz": 13.0, "highest_NQR_line_MHz": 6.49}, "Ga2": {"Vzz_1e21_V_per_m2": 3.02, "asymmetry": 0.11, "Vzz_axis": "along its bonds to Mn and Ru", "isotope": "69Ga", "quadrupole_coupling_size_MHz": 12.5, "highest_NQR_line_MHz": 6.25}}}, "structure": {"cell": {"a": 4.229, "b": 6.078, "c": 12.718}, "sites": [["Mn", "2a", 0, 0, 0], ["Ru", "2d", 0.5, 0, 0.5], ["Ru", "4i", 0, 0, 0.3304], ["Ru", "4j", 0.5, 0, 0.1507], ["Ga", "4h", 0, 0.2293, 0.5], ["Ga", "8l", 0, 0.2598, 0.1726]], "relaxed_in": "r²SCAN", "starting_structure": "a calculated one from the Alexandria database"}, "ground_state": {"method": "r²SCAN", "program": "dft", "energy_above_hull_meV_per_atom": 11, "magnetic_order": "antiferromagnetic"}, "notes_on_the_results": {"notes": ["By Löwdin's projections, Ga1's p orbital along the axis of Vzz holds 0.73 electrons, and the two across it 0.75 each on average; Ga2's p orbital along the axis of Vzz holds 0.73 electrons, and the two across it 0.73 each on average. These counts move charge from anions to cations, so they compare only between sites with like neighbours, and to about 0.03 electron. In our tests an imbalance of under 0.2 electron followed the gradient poorly.", "At Mn, Ru1, Ru2 and Ru3, a coarser mesh of k-points may change the gradient by up to a quarter, or by 0.04 × 10²¹ V/m² where it is small.", "Where the asymmetry is near 1, Vzz's sign and axis say little."]}, "run_times": {"this_property": ["r²SCAN single point with electric field gradients, 2 runs (24 atoms, spin-polarised): 68 s (256 k-points) and 2.0 min (576 k-points) on 16 vCPUs (AMD EPYC).", "r²SCAN single point (24 atoms, 256 k-points, spin-polarised): 89 s on 16 vCPUs (AMD EPYC).", "Together these used 74 vCPU-minutes."]}}